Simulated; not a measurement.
{"formula": "VRh4CuGa2", "space_group": "P4/mmm", "property": "magnetic ground state among collinear orders", "method": {"name": "r²SCAN", "program": "dft", "known_error": "On metals of V to Ni other than oxides and halides in our tests, it told rightly whether a magnet has a net moment or is an antiferromagnet in 82 of 96, made strong magnets' net moments 14% too large on average, and gave moments to 13 of 22 that have no magnetic order. Its competing phases and elements may have used any of our builds. Put on one zero, their energies agreed within 0.13 meV per atom in nine of ten, but about one magnetic run in fifty ended in another state."}, "notes": ["The moments are spins alone, and a site's is that within a sphere whose radius is about 0.4 of its atom's shortest bond.", "The polarisation is averaged over about 0.1 eV.", "Moments that are too large can reverse the polarisation's sign, as they do in iron.", "In our tests r²SCAN made most magnetic metals' net moments too large, a few by over half. A weak moment can be several times too large, and even a large one may not be real."], "caution": "Some of these results are doubtful; see the notes after them.", "structure": {"cell": {"a": 4.202, "c": 6.03}, "sites": [["V", "1a", 0, 0, 0], ["Rh", "4i", 0, 0.5, 0.2469], ["Cu", "1d", 0.5, 0.5, 0.5], ["Ga", "1b", 0, 0, 0.5], ["Ga", "1c", 0.5, 0.5, 0]], "relaxed_in": "r²SCAN", "starting_structure": "a calculated one from the Open Quantum Materials Database"}, "values": {"magnetic_order": "ferromagnetic", "kind_of_order_is_decided_in_this_method": true, "net_moment_μB_per_formula_unit": 0.68, "magnetisation_T": 0.074, "site_moments_μB": {"V": [1.13, 0.1]}, "spin_polarisation_at_fermi_level_percent": 21, "list_of_orders": [{"order": "parallel spins", "energy_meV_per_magnetic_atom": -25}, {"order": "no moments", "energy_meV_per_magnetic_atom": 0}]}, "ground_state": {"method": "r²SCAN", "program": "dft", "energy_above_hull_meV_per_atom": 0}, "notes_on_the_results": {"notes": ["By their coarse meshes of k-points, the list's energies can be several meV off.", "This is the lowest state found from nine collinear starts. The list's distances and energies, per magnetic atom, are from rougher runs with fewer k-points, on the structure relaxed from parallel spins. With the two compared states relaxed and with the full k-points, the best other state lies 39 meV per magnetic atom higher. The atoms that count as magnetic here are half of the V.", "In its magnetic order, a distortion shifts atoms by up to 0.01 Å, which is averaged out in the structure that is given."]}}